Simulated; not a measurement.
{"formula": "HoNiSn2", "space_group": "Pnma", "property": "Mössbauer parameters", "of": {"nucleus": "119Sn"}, "method": {"name": "r²SCAN", "program": "our DFT code", "known_error": "In our tests its isomer shifts missed 27 measured ones by 0.12 mm/s on average, and its splittings were typically a quarter off, and too large for tin(II)."}, "notes": ["The parameters are for atoms at rest. Velocities are for the γ ray of 23.87 keV. The splitting has the sign of eQVzz, for the excited level's tabulated quadrupole moment Q of −132 mb (Stone, IAEA, INDC(NDS)-0833, 2021). A site's number counts its element's sites in the structure's order.", "The isomer shift is against CaSnO₃ or SnO₂, from the density at the nucleus by a straight line that is fitted to the measured shifts of 27 sites. How well it ranks similar crystals hasn't been tested. Any hyperfine field from the 4f moments of Ho is left out.", "Spin–orbit coupling is left out, which can move the gradients at and beside Sn. In our tests it moved some heavy elements' by next to nothing, and Bi's in Bi₂Se₃ by over half.", "The remaining notes are on the crystal's structure and ground state.", "Ho is calculated as trivalent, with its 4f electrons held in the core, so their moment and levels are left out. Its PAW file is pslibrary's, regenerated with an added f projector that was set by agreement with VASP.", "The ground state's values with spin–orbit coupling are our DFT code's without it, plus the changes that VASP finds in r²SCAN, since our DFT code can't add it with our PAW files that hold 4f electrons in the core."], "caution": "The crystal's structure or ground state is in some doubt; see the notes after the results.", "values": {"sites": {"Sn1": {"isomer_shift_mm_per_s": 2.27, "quadrupole_splitting_mm_per_s": 1.96, "Vzz_1e21_V_per_m2": -23.2, "asymmetry": 0.32, "Vzz_axis": "at 33° to its shortest bond (to Ni)"}, "Sn2": {"isomer_shift_mm_per_s": 2.1, "quadrupole_splitting_mm_per_s": 2.06, "Vzz_1e21_V_per_m2": -24.7, "asymmetry": 0.14, "Vzz_axis": "at 14° to its shortest bond (to Ni)"}, "Sn3": {"isomer_shift_mm_per_s": 1.66, "quadrupole_splitting_mm_per_s": -0.36, "Vzz_1e21_V_per_m2": 4.25, "asymmetry": 0.26, "Vzz_axis": "towards a neighbouring Ni"}, "Sn4": {"isomer_shift_mm_per_s": 1.8, "quadrupole_splitting_mm_per_s": -1.62, "Vzz_1e21_V_per_m2": 19.4, "asymmetry": 0.14, "Vzz_axis": "along a"}, "Sn5": {"isomer_shift_mm_per_s": 1.94, "quadrupole_splitting_mm_per_s": -1.91, "Vzz_1e21_V_per_m2": 21.7, "asymmetry": 0.62, "Vzz_axis": "at 87° to its shortest bond (to Ni)"}, "Sn6": {"isomer_shift_mm_per_s": 1.83, "quadrupole_splitting_mm_per_s": -1.56, "Vzz_1e21_V_per_m2": 18.6, "asymmetry": 0.2, "Vzz_axis": "at 89° to its shortest bond (to Ni)"}}, "mean_isomer_shift_mm_per_s": 1.93}, "structure": {"cell": {"a": 15.986, "b": 4.396, "c": 14.56}, "sites": [["Ho", "4c", 0.1255, 0.25, 0.2284], ["Ho", "4c", 0.151, 0.25, 0.9726], ["Ho", "4c", 0.3545, 0.25, 0.106], ["Ni", "4c", 0.1947, 0.25, 0.7471], ["Ni", "4c", 0.2002, 0.25, 0.4555], ["Ni", "4c", 0.448, 0.25, 0.6051], ["Sn", "4c", 0.0332, 0.25, 0.7416], ["Sn", "4c", 0.0437, 0.25, 0.4505], ["Sn", "4c", 0.2854, 0.25, 0.6056], ["Sn", "4c", 0.3144, 0.25, 0.3248], ["Sn", "4c", 0.3253, 0.25, 0.871], ["Sn", "4c", 0.4794, 0.25, 0.4224]], "relaxed_in": "r²SCAN", "starting_structure": "a calculated one from the Materials Project"}, "ground_state": {"method": "r²SCAN", "program": "our DFT code", "energy_above_hull_meV_per_atom": 0, "magnetic_order_without_4f_moments": "none"}, "notes_on_the_results": {"notes": ["By Löwdin's projections, Sn1's valence shell holds 1.56 s and 2.66 p electrons, of which the p orbital along the axis of Vzz holds 1.06 electrons, and the two across it 0.80 each on average; Sn2's valence shell holds 1.45 s and 2.76 p electrons, of which the p orbital along the axis of Vzz holds 1.11 electrons, and the two across it 0.83 each on average; Sn5's valence shell holds 1.42 s and 2.86 p electrons, of which the p orbital along the axis of Vzz holds 0.80 electrons, and the two across it 1.03 each on average. These counts move charge from anions to cations, so they compare only between sites with like neighbours, and to about 0.03 electron. In our tests such counts followed large changes of a gradient, but not always those of about 10%. In a few test crystals an s electron was worth about +3.6 mm/s of shift, and a p electron −0.4.", "The remaining notes are on the crystal's structure and ground state.", "Learned potentials relaxed some other structures of this formula and put them higher, and DFT didn't calculate them, so one may still be lower."]}, "run_times": {"this_property": ["Our DFT code, r²SCAN single point with electric field gradients, 2 runs (48 atoms): 2.2 min (56 k-points) and 3.2 min (108 k-points) on 16 vCPUs (Intel Xeon).", "Our DFT code, r²SCAN single point (48 atoms, 108 k-points): 3.2 min on 16 vCPUs (Intel Xeon).", "Together these used 2.3 vCPU-hours."]}}